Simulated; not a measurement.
{"formula": "VCrRu", "space_group": "Amm2", "property": "Bader charges", "method": {"name": "r²SCAN, with Bader's analysis of the density", "program": "our DFT code", "known_error": "In our tests on over 100 crystals, our DFT code's and VASP's mean charges of an element differed by 0.01 e in the median, and by about 0.3 e at most, in perchlorates, where our DFT code's match a calculation with all the electrons."}, "notes": ["Sites are numbered by element in the order of the structure's list, and are given only where an element's atoms differ by 0.05 e or more.", "A Bader charge is not an oxidation state: in a salt it's usually smaller, and in an alloy it also counts how the atoms share the space.", "Our own script averages the atoms' charges, and gives any maximum of the density on a bond between two like atoms of a non-metal or metalloid to those atoms.", "Electrons between the atoms, as in an electride, count as an atom's unless the density has a maximum there.", "The remaining notes are on the crystal's structure and ground state.", "r²SCAN puts the magnetic metals Cr, Fe and Co too low in energy beside many of their compounds, so one that has been made can seem unstable, most of all where that element is among its competing phases.", "r²SCAN can give a metal moments that are too large, or that the real one lacks, and can choose the wrong order."], "values": {"mean_charges_e": {"V": 0.91, "Cr": 0.26, "Ru": -1.17}, "charges_of_unlike_sites_e": {"V1": 0.85, "V2": 0.97, "Cr1": 0.56, "Cr2": -0.04, "Ru1": -1.14, "Ru2": -1.2}, "mean_basin_volumes_Å3": {"V": 10.0, "Cr": 11.7, "Ru": 17.9}}, "structure": {"cell": {"a": 2.959, "b": 4.218, "c": 12.681}, "sites": [["V", "2a", 0, 0, 0], ["V", "2a", 0, 0, 0.3339], ["Cr", "2a", 0, 0, 0.6564], ["Cr", "2b", 0.5, 0, 0.4992], ["Ru", "2b", 0.5, 0, 0.1722], ["Ru", "2b", 0.5, 0, 0.8354]], "relaxed_in": "r²SCAN", "starting_structure": "a calculated one from the Alexandria database"}, "ground_state": {"method": "r²SCAN", "program": "our DFT code", "energy_above_hull_meV_per_atom": 57, "magnetic_order": "ferrimagnetic"}, "run_times": {"this_property": ["Our DFT code, r²SCAN single point with Bader charges (6 atoms, 1,080 k-points, spin-polarised): 3.0 min on 4 vCPUs (AMD EPYC)."]}}